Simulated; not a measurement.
{"formula": "Zr3Rh4Si4", "space_group": "Immm", "property": "orbital make-up of the electronic states", "method": {"name": "r²SCAN, with Löwdin's projections of the states", "program": "our DFT code", "known_error": "In our tests on 61 crystals, our DFT code and VASP agreed within 0.05 eV on a centre and 1 point on a share nine times in ten, but another choice of orbitals often changes a share by 10 to 60% of itself, and typically moves a centre by 0.1 eV, or by 0.3 for an early metal's d and 0.7 for a metal's p."}, "notes": ["Our DFT code projects the states on free atoms' orbitals, made orthogonal by Löwdin's method, and our own script averages over energy, so counts and shares are approximate.", "A shell's centre is the mean energy of the middle 80% of its filled states, over all its element's atoms, and its marks are the means around their 10% and 90% points. Its count includes its share of the bonds, so a formally empty shell has one too.", "Energies are from the Fermi level, and states are counted down to −12 eV, or −17 for Zr 4d and Si 3p. A shell may have gaps between its marks, so its centre is a mean and needn't be a level. Weight in a distant band can pull a mark far out, and the centre too.", "Densities of states are of both spins, and are converged to about 5%, except beside narrow peaks and in dips. Those at the Fermi level are averaged over about 0.1 eV, so beside a steep edge they take in its tail.", "The rest of the states lies in shells that aren't named, such as most elements' outer s, or in no orbital, as between the atoms. Most metals' empty p shells aren't projected on, so their neighbours' counts and shares take in part of that weight."], "structure": {"cell": {"a": 3.865, "b": 6.825, "c": 13.029}, "sites": [["Zr", "2a", 0, 0, 0], ["Zr", "4j", 0.5, 0, 0.3772], ["Rh", "8l", 0, 0.2975, 0.3267], ["Si", "4h", 0, 0.1907, 0.5], ["Si", "4i", 0, 0, 0.2176]], "relaxed_in": "r²SCAN", "starting_structure": "a calculated one from the Alexandria database"}, "values": {"filled_shells": {"Zr 4d": {"electrons_per_atom": 3.1, "centre_eV": -2.62, "lower_mark_eV": -6.7, "upper_mark_eV": -0.5}, "Rh 4d": {"electrons_per_atom": 8.3, "centre_eV": -3.21, "lower_mark_eV": -5.4, "upper_mark_eV": -1.2}, "Si 3p": {"electrons_per_atom": 2.9, "centre_eV": -3.78, "lower_mark_eV": -5.9, "upper_mark_eV": -1.0}}, "states_at_the_fermi_level_per_eV_per_atom": 0.51, "mean_states_per_eV_per_atom_in_ranges_from_the_fermi_level": {"−1.5 to 0 eV": 0.63, "−0.3 to 0 eV": 0.51, "0 to 0.3 eV": 0.47, "0 to 1.5 eV": 0.46}, "shares_at_the_fermi_level_percent": {"Zr 4d": 37, "Rh 4d": 36, "Si 3p": 21, "the rest": 7}, "states_at_the_fermi_level_per_eV_per_atom_of_its_element": {"Zr 4d": 0.68, "Rh 4d": 0.5, "Si 3p": 0.29}}, "ground_state": {"method": "r²SCAN", "program": "our DFT code", "energy_above_hull_meV_per_atom": 14, "magnetic_order": "none"}, "notes_on_the_results": {"notes": ["Within 1.5 eV of the Fermi level the density of states, per eV and atom and averaged over about 0.1 eV, is highest (1.03) at −1.25 eV. Within 1.5 eV of the Fermi level it is lowest (0.26) at +1.00 eV."]}, "run_times": {"this_property": ["Our DFT code, r²SCAN single point with density of states (11 atoms, 10×10×10 k-mesh, 18×18×18 k-mesh for the density of states): 54 s on 16 vCPUs (AMD EPYC)."]}}